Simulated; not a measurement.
{"formula": "LaPrMgPb", "space_group": "F-43m", "property": "vacancy", "of": {"defect": "Pb vacancy", "charge": 0}, "method": {"name": "r²SCAN supercell, relaxed in a fixed cell", "program": "our DFT code", "known_error": "In 25 pure metals the vacancy's energy was 0.3 eV from the measured one on average and up to 1.1 eV off; no alloy or metallic compound was checked, and of magnetic compounds only two oxides, whose O vacancies were 0.3 and 0.9 eV too high."}, "notes": ["It is in a supercell of 48 atoms that repeats every 11.2 Å.", "Its cell was run without spin, so no moment was looked for.", "The 4f electrons of Pr are held in the core, so their moments are left out, and their number can't change beside a vacancy.", "In the compound the chemical potential of Pb is at most its element's, and wherever it is lower, the vacancy costs less by as much.", "The values leave out spin–orbit coupling.", "The remaining notes are on the crystal's structure and ground state.", "Pr is calculated as trivalent, with its 4f electrons held in the core, so their moment and levels are left out. Its PAW file is pslibrary's, regenerated with an added f projector that was set by agreement with VASP.", "The ground state's values with spin–orbit coupling are our DFT code's without it, plus the changes that VASP finds in r²SCAN, since our DFT code can't add it with our PAW files that hold 4f electrons in the core."], "caution": "Some of these results are doubtful; see the notes after them.", "values": {"formation_energy_with_its_atom_put_in_its_element_eV": 2.58, "the_same_with_no_atom_moved_eV": 2.75, "element_as": "fcc Pb (space group Fm-3m)", "change_of_net_moment_without_4f_moments_muB": null}, "structure": {"cell": {"a": 7.9}, "sites": [["La", "4a", 0, 0, 0], ["Pr", "4b", 0.5, 0.5, 0.5], ["Mg", "4c", 0.25, 0.25, 0.25], ["Pb", "4d", 0.75, 0.75, 0.75]], "relaxed_in": "r²SCAN", "starting_structure": "a calculated one from the Alexandria database"}, "ground_state": {"method": "r²SCAN", "program": "our DFT code", "energy_above_hull_meV_per_atom": 110, "magnetic_order_without_4f_moments": "none"}, "notes_on_the_results": {"notes": ["The energy with no atom moved is rough, since it adds the gain by relaxing as found on the relaxation's coarser k-points.", "Relaxing moves the nearest atoms: 4 La by 0.15 Å inwards; 4 Pr by 0.09 Å inwards; 6 Mg by under 0.01 Å.", "The final run's finer k-points lowered the vacancy's energy by 0.09 eV, which is included. A learned potential (PET-OMat) gave DFT its first guess, and found no other low minimum by pushing the atoms around this vacancy."]}, "run_times": {"this_property": ["The learned potential PET-OMat, relaxations of a supercell with a vacancy (47 atoms, 1 defect position): 21 s on 16 vCPUs (Intel Xeon).", "Our DFT code, r²SCAN relaxation in a fixed cell, 2 runs (18 k-points, 4 steps): 45 s (48 atoms) and 62 s (47 atoms) on 16 vCPUs (Intel Xeon).", "Our DFT code, r²SCAN single point, 3 runs: from 40 s (4 atoms, 1,620 k-points) to 3.2 min (47 atoms, 135 k-points) on 16 vCPUs (Intel Xeon), summing to 4.9 min.", "Our DFT code, r²SCAN single point (4 atoms, 216 k-points): 35 s on 4 vCPUs (Intel Xeon).", "Together these used 1.9 vCPU-hours.", "Its runs, timed or not, include those on the perfect crystal, but not any shared ones behind its element's energy."]}}